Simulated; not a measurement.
{"formula": "V3O7", "space_group": "P2_1", "property": "magnetic ground state among collinear orders", "method": {"name": "r²SCAN+U (U = 1 eV on V)", "program": "dft", "known_error": "On oxides and halides with a U in our tests, it told rightly whether a magnet has a net moment or is an antiferromagnet in 158 of 184, missed measured ordered moments by 0.3 μB on average, and gave an order to 10 of 11 that really have none. Its competing phases and elements may have used any of our builds. Put on one zero, their energies agreed within 0.13 meV per atom in nine of ten, but about one magnetic run in fifty ended in another state."}, "notes": ["The moments are spins alone, and a site's is that within a sphere whose radius is about 0.4 of its atom's shortest bond.", "A label such as V1 counts that element's sites, in the structure's order.", "A U can give moments to a compound with one d electron that really has none, as it does the metal SrVO₃, and VO₂, whose ions really pair.", "With a U, an order of the d orbitals can distort a crystal far more than it really does."], "caution": "Some of these results are doubtful; see the notes after them.", "values": {"magnetic_order": "ferromagnetic", "kind_of_order_is_decided_in_this_method": true, "net_moment_μB_per_formula_unit": 1.0, "magnetisation_T": 0.11, "site_moments_μB": {"V1": 0.07, "V3": 0.12, "V2": 0.71, "O3": -0.03, "O7": -0.06, "O4": -0.08, "O1": -0.03}, "list_of_orders_from_another_structure_or_filling": [{"order": "parallel spins", "energy_meV_per_magnetic_atom": 0}, {"order": "spins opposed in none of the V–V pairs at 2.98 Å, none at 3.45 Å, none at 3.64 Å, all at 4.48 Å and all at 5.66 Å", "energy_meV_per_magnetic_atom": 21}, {"order": "spins opposed in none of the V–V pairs at 2.98 Å, half at 3.45 Å, half at 3.64 Å, none at 4.48 Å and half at 5.66 Å", "energy_meV_per_magnetic_atom": 52}, {"order": "spins opposed in all of the V–V pairs at 3.64 Å and all at 5.66 Å", "energy_meV_per_magnetic_atom": 82}, {"order": "spins opposed in none of the V–V pairs at 2.98 Å, all at 3.45 Å, all at 3.64 Å, none at 4.48 Å and all at 5.66 Å", "energy_meV_per_magnetic_atom": 164}]}, "structure": {"cell": {"a": 7.169, "b": 4.572, "c": 7.181, "beta": 118.55}, "sites": [["V", "2a", 0.0972, 0, 0.2326], ["V", "2a", 0.2281, 0.4839, 0.6229], ["V", "2a", 0.3676, 0.5142, 0.0828], ["O", "2a", 0.0349, 0.2057, 0.4062], ["O", "2a", 0.1191, 0.6891, 0.0314], ["O", "2a", 0.1665, 0.3004, 0.8236], ["O", "2a", 0.242, 0.7211, 0.4431], ["O", "2a", 0.2875, 0.2068, 0.2307], ["O", "2a", 0.4164, 0.7048, 0.887], ["O", "2a", 0.4603, 0.2123, 0.7105]], "relaxed_in": "r²SCAN+U (U = 1 eV on V)", "starting_structure": "a calculated one from the Open Quantum Materials Database"}, "ground_state": {"method": "r²SCAN+U", "program": "dft", "energy_above_hull_meV_per_atom": 58}, "notes_on_the_results": {"notes": ["By their coarse meshes of k-points, the list's energies can be several meV off.", "The runs in the list of orders had another structure, spin state or filling of the orbitals than the ground state, so their energies don't measure the coupling of its spins.", "The crystal's relaxation began in space group P6_3 with 20 atoms in the primitive cell, and didn't keep that symmetry.", "Another structure of this formula, one from the Materials Project in space group C2/c, lies 57 meV per atom below the crystal.", "This is the lowest state found from 19 collinear starts. The list's distances and energies, per magnetic atom, are from rougher runs with fewer k-points, on one structure close to the final one. With the two compared states relaxed and with the full k-points, the best other state (spins opposed in none of the pairs at 3.64 Å and all at 5.66 Å) lies 1.0 meV per magnetic atom higher. The list leaves out further states. In the list, the states at 0, +52 and +164 are metals. The atoms that count as magnetic here are 1/3 of the V.", "Parallel spins end 75 meV per magnetic atom lower from a later start than from their first one, which may come from another structure, other moments or another filling of the orbitals.", "The electrons with a U may settle in several states, and this is the lowest that a search found in this cell. The orbitals with a U have less symmetry than the starting structure, and the atoms were free to follow."]}}